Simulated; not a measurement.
{"formula": "Cs3Tl2Cl9", "space_group": "R-3c", "property": "relaxed structure and formation energy", "method": {"name": "r²SCAN+rVV10", "program": "our DFT code", "known_error": "On compounds with a large volume per atom in our tests, it missed measured formation enthalpies by 0.06 eV per atom and volumes by 1.7% on average. Its competing phases and elements may have used any of our builds. Put on one zero, their energies agreed within 0.13 meV per atom in nine of ten, but about one magnetic run in fifty ended in another state."}, "notes": ["A learned potential took the relaxation's first steps, and DFT finished it. No distortion of lower symmetry was looked for, except any that an order of spins or orbitals brings, so the crystal may be unstable against one.", "The values with spin–orbit coupling rest on a further run, with no atom moved. All the others leave it out. In our tests on six compounds, our DFT code and VASP differed by 0.01 eV per atom on average in the coupling's effect on the formation energy.", "The hull is built from a list of measured and predicted phases of these elements, in the same method. Most of those were relaxed by a learned potential and then loosely by DFT, which in a few left the potential's cell as it was.", "Without spin–orbit coupling, which lowers free atoms of Tl, Pb, Bi and Po, the cohesive energy is too high.", "A label such as Cl1 counts that element's sites, in the structure's order.", "The formation energy is relative to bcc Cs, hcp Tl and Cl₂ molecules.", "Our list of phases has no other structure of this formula, so none was compared.", "The gap of a halide in r²SCAN+rVV10 is typically 25 to 35% too narrow, by our tests."], "values": {"formation_energy_eV_per_atom": -1.647, "energy_above_hull_meV_per_atom": 0, "cohesive_energy_eV_per_atom": 2.99, "band_gap_eV": 2.57, "gap_is_direct": false, "least_direct_gap_eV": 2.61, "density_g_per_cm3": 4.4, "volume_Å3_per_atom": 30.34, "magnetic_order": "none", "formation_energy_with_spin_orbit_eV_per_atom": -1.636, "band_gap_with_spin_orbit_eV": 2.58, "least_direct_gap_with_spin_orbit_eV": 2.6, "dimensions_of_bonding": 3, "is_polar": false, "nearest_neighbours_Å": {"Tl–Cl": 2.51, "Cs–Cl": 3.61}, "neighbours": {"Cs": "12 Cl at 3.61 to 3.74 Å [CsCl₁₂ anticuboctahedron]", "Tl": "6 Cl (3 at 2.51 and 3 at 2.74 Å) [TlCl₆ octahedron, angles 79 to 102°]", "Cl1": "2 Tl at 2.74 Å (85° apart) and 4 Cs at 3.74 Å", "Cl2": "1 Tl at 2.51 Å and 4 Cs (1 at 3.61, 2 at 3.65 and 1 at 3.67 Å)"}, "shortest_distances_of_other_pairs_Å": {"Tl–Tl": 3.72}, "lowest_mixture_of_other_formulas": [{"formula": "Cs11Tl6Cl29", "space_group": "C2/m", "share_of_atoms": 0.896, "formation_energy_eV_per_atom": -1.711, "structure_is_from": "the Materials Project"}, {"formula": "TlCl3", "space_group": "C2/m", "share_of_atoms": 0.104, "formation_energy_eV_per_atom": -0.939, "structure_is_from": "the Materials Project"}], "energy_above_that_mixture_meV_per_atom": -16}, "measured": ["Measured at an unlisted temperature: a = 12.796 Å and c = 18.298 Å (Hoard and Goldstein, The Journal of Chemical Physics, 1935; COD 1010869). Cells that old were often given in kX units, and so may be 0.2% too short. The relaxed volume is 1.8% smaller. In the measured cell, the relaxed fractional coordinates put every atom within 0.14 Å of its measured place.", "Measured: volume 30.89 Å³/atom (diffraction).", "Measured: volume 30.91 Å³/atom (diffraction)."], "structure": {"cell": {"a": 12.75, "c": 18.102}, "sites": [["Cs", "18e", 0.3384, 0, 0.25], ["Tl", "12c", 0, 0, 0.1474], ["Cl", "18e", 0.8422, 0, 0.25], ["Cl", "36f", 0.0036, 0.1783, 0.4134]], "relaxed_in": "r²SCAN+rVV10", "before_relaxation": {"source": "a measured one from the Crystallography Open Database", "space_group": "R-3c", "cell": {"a": 12.796, "c": 18.298}, "sites": [["Cs", "18e", 0.333, 0, 0.25], ["Tl", "12c", 0, 0, 0.152], ["Cl", "18e", 0.847, 0, 0.25], ["Cl", "36f", 0.007, 0.174, 0.419]]}}, "notes_on_the_results": {"notes": ["Through its 6 Cl, Tl shares a face with 1 Tl. That count leaves out Cs.", "The relaxed crystal is itself among the listed phases, one from the Materials Project, and the Materials Project or the COD lists a sample in its space group.", "No moments survive from a start with parallel spins.", "The band gap is indirect, from the zone-boundary point k = (0, 0.5, 1) to Γ. The least direct gap lies at Γ. Here k is in the reciprocal axes of the conventional cell."]}, "run_times": {"relaxation_and_ground_state": ["The learned potential PET-MAD, first guess at the structure, which DFT may not use (28 atoms): 13 s on 4 vCPUs (AMD EPYC).", "Our DFT code, r²SCAN+rVV10 single point, 2 runs (28 atoms): 13 s (50 k-points) and 15 s (3×3×3 k-mesh, spin-polarised) on 16 vCPUs (AMD EPYC).", "Our DFT code, r²SCAN+rVV10 single point (28 atoms, 2×2×2 k-mesh): 16 s on 4 vCPUs (AMD EPYC).", "Our DFT code, r²SCAN+rVV10 relaxation (28 atoms, 3×3×3 k-mesh, 7 steps): 17 s on 16 vCPUs (AMD EPYC).", "Our DFT code, r²SCAN+rVV10 single point with band energies, 2 runs (28 atoms, 3×3×3 k-mesh): 14 s (bands at 16 k-points) and 19 s (bands at 25 k-points) on 16 vCPUs (AMD EPYC).", "Our DFT code, r²SCAN+rVV10+SOC single point with band energies (28 atoms, 2×2×2 k-mesh, bands at 9 k-points): 22 s on 16 vCPUs (AMD EPYC).", "Together these used 29 vCPU-minutes."]}}